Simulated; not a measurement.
{"title": "GaCH₃(g) → GaCH₃*, on H-covered AlN(0001)-2×2 with N adatoms", "sort": "adsorption of a growth species", "process": "epitaxy on AlN from the vapour, or its doping, pretreatment or contamination", "equation": "GaCH₃(g) → GaCH₃*", "surface": "H-covered AlN(0001)-2×2 with N adatoms: the face that ends in Al, with one adatom over a hollow and one rest atom in each 2×2 unit. Each dangling bond bears H. In the equation, * marks a group on the surface.", "molecules": ["monomethylgallium"], "series": [{"series": "adsorption of a growth species, as the crystal changes (reaction: GaCH₃(g) → GaCH₃*; face: (0001)-2×2 with N adatoms; cover: H)", "what_changes": "the crystal", "here": "AlN"}, {"series": "adsorption of a growth species, as the face changes (reaction: GaCH₃(g) → GaCH₃*; crystal: AlN; cover: H)", "what_changes": "the face", "here": "(0001)-2×2 with N adatoms"}, {"series": "adsorption of a growth species, as the reaction changes (crystal: AlN; face: (0001)-2×2 with N adatoms; cover: H)", "what_changes": "the reaction", "here": "GaCH₃(g) → GaCH₃*"}], "method": {"slab": "The slab has 8 atomic layers, and was built at the bulk's r²SCAN+rVV10 lattice constants. Its lowest two layers are held, as is the underside's ending of H on three dangling bonds in four and BF₃ on the fourth. The top's reconstruction and cover were chosen, and weren't tested against others. For this record DFT relaxed all but the 45 held atoms of the slab's 126 (Al₄₈B₃N₅₁H₁₅F₉), in a periodic cell of 10.75 by 10.75 Å at 120° (1.00 nm²) that is 27.5 Å high.", "dft": "Plane-wave PAW DFT in our DFT code, with a cutoff of 570 eV (around which the plane waves fade out), a 2×2 mesh of k-points shifted from Γ by 0.5 and 0.5 of a step, Gaussian smearing of 0.02 eV and a dipole correction. Each gas is one molecule in a box, at the same cutoff. Structures were converged on r²SCAN+rVV10's own forces, to 0.03 eV/Å unless a doubt says otherwise, by our optimiser, in which a learned potential only chooses the next point. Each energy is then a single point with a search for lower electronic states, magnetic ones included. The values in HSE06-D3(BJ), rev-vdW-DF2, RPBE and ωB97M-V are such single points on r²SCAN+rVV10's structures, and not those methods' own minima or saddles. RPBE has no dispersion term, so can put a state that dispersion binds, as it does a large adsorbed molecule, far too high.", "search": "Where a state's sites or forms were searched, that was done with the potential PET-MAD (PET-MAD-S 1.6, learned from r²SCAN without spin), with D3(BJ) added. DFT relaxed the lowest few, and its lowest is given, passing over any that were seen to have split or swapped atoms. A lower form may exist."}, "known_errors": ["This sort of step hasn't been checked against measurements. Where 17 of our saddles' energies from the gas were set against experiments, mostly for small molecules on silicon and metals, r²SCAN+rVV10 was off by 0.38 eV on average (70% of their mean size), and too low in 16. On the same structures the error was 0.30 eV (55%) in rev-vdW-DF2, 0.28 eV (51%) in RPBE.", "On our structures, mostly of non-metals, VASP's single points repeated 133 of r²SCAN+rVV10's barriers to 0.008 eV on average (1% of their mean size), and 159 reaction energies to 0.012 eV (1%). A finer k-mesh moved such values by under 0.01 eV on average (under 1%), and by 0.17 eV at most.", "Energies are electronic ones, extrapolated to no smearing, with no zero-point, thermal or entropy terms and no spin–orbit coupling. They hold for this slab and coverage, and the slab's size wasn't varied for this case."], "doubts": ["Some of these results are doubtful; see the notes after them."], "values": [{"quantity": "adsorption energy, with further reactions", "definition": "The energy with the molecule in the lowest place that was found, less that of the surface and the molecule apart, so it's negative where it binds. No path from the gas was calculated. Forms in which it takes a covering atom from the surface, which can lie lower, were passed over. It isn't that of the equation as written, since other bonds have changed too (in the state “GaCH₃ on the surface”, N118–Ga127 formed, and Al4–N118, Al6–Ga127 and H123–Ga127 parted).", "eV": {"r²SCAN+rVV10": -1.99, "HSE06-D3(BJ)": -2.09, "rev-vdW-DF2": -1.62, "RPBE": -1.16, "ωB97M-V": -1.83}, "agreement": "The slab's 4 methods with dispersion agree on the sign, and span 0.47 eV, or 24% of r²SCAN+rVV10's value. RPBE, without dispersion, has the same sign as r²SCAN+rVV10."}], "states": {"about": "All of these are r²SCAN+rVV10's, unless a key names another method. An atom's number is its place in the cell, and a bonded neighbour is any atom within about 1.3 times the sum of the covalent radii, which at a saddle can be a mere contact. A slab's gap and edges are those of the whole thin slab at its k-points, surface states and underside included, so they aren't the material's own. Those points omit Γ, so they can overstate even the slab's gap, and serve only to compare states. Where a molecule has no bound empty level, its LUMO is a state of its box. The dipole is the whole cell's, and is positive where its positive end is on top.", "each": [{"state": "the surface", "formula": "Al₄₈B₃N₅₁H₁₅F₉", "forms_relaxed_by_dft": 1, "gap_eV": {"r²SCAN+rVV10": 4.36, "HSE06-D3(BJ)": 5.11}, "band_edges_from_the_vacuum_eV": {"r²SCAN+rVV10": {"highest_filled": -6.33, "lowest_empty": -1.97}, "HSE06-D3(BJ)": {"highest_filled": -6.86, "lowest_empty": -1.75}}, "dipole_e_Å": 1.11}, {"state": "GaCH₃ in the gas", "formula": "GaCH₃", "bonded_neighbours_Å": {"Ga1": "C2 2.02", "C2": "H5 1.10, H3 1.10, H4 1.10, Ga1 2.02"}, "bader_charges_e": {"Ga1": 0.51, "C2": -0.47}, "homo_lumo_gap_eV": {"r²SCAN+rVV10": 3.1, "HSE06-D3(BJ)": 3.63}}, {"state": "GaCH₃ on the surface", "formula": "Al₄₈GaB₃CH₁₈N₅₁F₉", "forms_relaxed_by_dft": 4, "bonded_neighbours_Å": {"Ga127": "C128 1.96, N118 1.98, Al4 2.46", "C128": "H131 1.09, H129 1.09, H130 1.09, Ga127 1.96"}, "bader_charges_e": {"Ga127": 0.37, "C128": -0.4}, "gap_eV": {"r²SCAN+rVV10": 3.15, "HSE06-D3(BJ)": 3.72}, "band_edges_from_the_vacuum_eV": {"r²SCAN+rVV10": {"highest_filled": -5.16, "lowest_empty": -2.02}, "HSE06-D3(BJ)": {"highest_filled": -5.51, "lowest_empty": -1.79}}, "dipole_e_Å": 1.05, "positions_Å": "Al4 6.18 1.55 16.14; N118 8.70 1.55 17.62; Ga127 6.92 1.55 18.49; C128 7.16 1.55 20.43; H129 7.80 0.71 20.73; H130 7.67 2.47 20.73; H131 6.22 1.48 20.98"}]}, "notes_on_the_results": {"doubts": ["As DFT relaxed the state “GaCH₃ on the surface”, N118–Ga127 formed, and Al4–N118, Al6–Ga127 and H123–Ga127 parted."]}, "run_times": ["relaxations with the learned potential PET-MAD and D3(BJ) (131 atoms): 421 s on 8 vCPUs (AMD EPYC).", "r²SCAN+rVV10 relaxation in our DFT code, with the learned potential PET-MAD choosing the steps, 5 runs (126 to 131 atoms): 92 to 415 s each on 16 vCPUs (AMD EPYC, AMD EPYC 9755, Intel Xeon).", "r²SCAN+rVV10 single point in our DFT code, with a search for lower electronic states, 5 runs (126 to 131 atoms): 82 to 226 s each on 16 vCPUs (AMD EPYC, AMD EPYC 9755, Intel Xeon).", "rev-vdW-DF2 single point in our DFT code, with a search for lower electronic states, 2 runs (126 to 131 atoms): 159 to 177 s each on 16 vCPUs (AMD EPYC 9755).", "RPBE single point in our DFT code, with a search for lower electronic states, 2 runs (126 to 131 atoms): 91 to 141 s each on 16 vCPUs (Intel Xeon).", "HSE06-D3(BJ) single point in our DFT code, with a search for lower electronic states, 2 runs (126 to 131 atoms): 455 to 817 s each on 16 vCPUs (AMD EPYC, Intel Xeon).", "ωB97M-V single point in our DFT code, with a search for lower electronic states, 2 runs (126 to 131 atoms): 1,478 to 2,717 s each on 16 vCPUs (AMD EPYC, Intel Xeon).", "r²SCAN+rVV10 relaxation of a molecule in our DFT code, with the learned potential PET-MAD choosing the steps (5 atoms): 35 s on 8 vCPUs (AMD EPYC).", "r²SCAN+rVV10 single point of a molecule in our DFT code, with a search for lower electronic states (5 atoms): 47 s on 8 vCPUs (AMD EPYC).", "rev-vdW-DF2 single point of a molecule in our DFT code, with a search for lower electronic states (5 atoms): 20 s on 8 vCPUs (AMD EPYC).", "RPBE single point of a molecule in our DFT code, with a search for lower electronic states (5 atoms): 14 s on 8 vCPUs (AMD EPYC).", "HSE06-D3(BJ) single point of a molecule in our DFT code, with a search for lower electronic states (5 atoms): 26 s on 8 vCPUs (AMD EPYC).", "ωB97M-V single point of a molecule in our DFT code, with a search for lower electronic states (5 atoms): 63 s on 8 vCPUs (AMD EPYC)."]}